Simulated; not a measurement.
{"material": "amorphous Ge₂₆Ag₇Te₄₃Se₂₄", "nominal_atomic_percent": {"Ag": 7.0, "Ge": 26.0, "Se": 24.0, "Te": 43.0}, "how_its_cells_were_made": "The learned potential PET-MAD-S 1.6 cooled 6 melts of about 100 atoms (starting temperature 900 to 1100 K) at 6.8 to 8.3 K/ps, under 1 GPa and with its pressure corrected to DFT's, to 45% of their starting temperature, and then to 300 K in a few ps. VASP, in r²SCAN+rVV10 without spin, then relaxed each glass's atoms and volume at 0 K. The melts were cooled under a load, which was chosen to bring six trial glasses near their measured densities. So fast a quench leaves more disorder than a real glass has, and the composition may really crystallise or unmix.", "cell": "Number 2 of 6. One cell's values scatter about the glass's.", "atoms_in_the_cell": {"Ag": 8, "Ge": 26, "Se": 24, "Te": 43}, "structure": {"method": "A learned potential's quench, last relaxed in r²SCAN+rVV10 by our DFT code.", "cubic_cell_side_angstrom": 14.551, "positions_angstrom": {"Ag": [[10.14, 6.82, 0.29], [2.44, 10.76, 3.35], [13.32, 5.78, 2.81], [0.51, 7.06, 9.08], [11.45, 12.34, 12.23], [10.03, 2.52, 8.58], [11.82, 4.56, 14.31], [4.02, 14.54, 11.69]], "Ge": [[8.17, 8.81, 2.25], [11.72, 10.61, 2.21], [13.36, 7.27, 11.85], [9.95, 13.62, 1.43], [8.49, 10.81, 5.13], [3.06, 3.2, 13.54], [8.83, 11.22, 8.78], [7.42, 7.13, 9.22], [4.35, 4.75, 4.2], [5.05, 7.14, 4.4], [8.01, 0.23, 10.53], [7.63, 3.81, 9.99], [2.81, 5.27, 7.1], [13.39, 13.46, 8.95], [1.03, 7.48, 4.92], [4.88, 11.07, 11.84], [12.4, 2.11, 5.75], [5.8, 7.06, 0.59], [10.77, 14.24, 3.8], [0.7, 5.31, 14.18], [4.73, 13.48, 4.16], [3.99, 4.88, 10.05], [11.83, 9.45, 9.99], [2.47, 12.18, 14.49], [14.12, 10.39, 10.16], [1.26, 12.51, 6.6]], "Se": [[3.23, 14.41, 0.21], [3.72, 5.23, 1.93], [1.01, 3.21, 0.63], [2.3, 7.65, 7.01], [6.97, 6.72, 2.94], [2.09, 1.87, 11.74], [10.96, 10.43, 8.02], [13.61, 4.94, 12.39], [3.78, 10.65, 1.08], [9.66, 13.09, 10.16], [12.22, 7.07, 9.75], [7.88, 8.42, 14.48], [13.96, 12.45, 11.3], [2.77, 5.55, 13.02], [1.18, 14.2, 8.22], [2.75, 12.16, 12.08], [0.79, 8.58, 11.32], [7.57, 9.63, 10.05], [2.16, 4.27, 5.07], [9.24, 2.19, 11.12], [7.79, 12.3, 6.88], [9.83, 11.33, 0.8], [3.36, 11.86, 5.61], [8.41, 5.87, 11.13]], "Te": [[12.08, 8.52, 13.8], [6.14, 2.84, 4.46], [6.63, 14.44, 12.78], [5.29, 11.51, 9.29], [13.52, 14.09, 1.13], [5.28, 4.7, 7.75], [6.89, 11.78, 13.35], [14.23, 13.13, 4.59], [6.84, 4.67, 14.03], [9.52, 5.1, 7.84], [8.37, 8.42, 6.25], [6.81, 10.85, 3.15], [14.12, 1.5, 12.36], [10.64, 2.87, 3.84], [3.07, 0.51, 2.7], [10.99, 0.46, 7.1], [5.66, 8.63, 6.43], [12.92, 1.44, 9.89], [0.07, 10.33, 7.55], [1.51, 4.39, 9.18], [5.14, 3.07, 11.47], [9.29, 4.27, 0.85], [12.85, 3.25, 1.97], [7.55, 0.15, 1.62], [4.64, 7.45, 10.12], [10.25, 9.79, 12.01], [11.4, 0.03, 13.92], [10.64, 8.21, 2.95], [6.71, 0.8, 8.35], [0.0, 11.61, 0.63], [13.26, 4.19, 7.19], [0.05, 7.39, 1.03], [2.91, 7.71, 2.9], [10.96, 11.67, 4.67], [9.55, 5.19, 5.08], [14.51, 9.69, 4.13], [4.23, 14.13, 8.9], [5.02, 2.86, 0.92], [4.4, 8.61, 12.67], [4.42, 1.14, 5.75], [8.11, 0.01, 4.35], [13.17, 6.39, 5.48], [0.06, 1.28, 4.64]]}}, "density": {"method": "The volume that VASP's r²SCAN+rVV10 gave after the learned potential's quench.", "known_error": "It was about 4% under the measured density in 32 chalcogenide glasses and films.", "g_per_cm3": 5.46}, "thermal_conductivity": {"method": "Calculated by the harmonic theory of Allen and Feldman, in r²SCAN+rVV10 without spin, by our plane-wave PAW DFT code. That relaxed the cell's atoms again at its volume, to 0.003 eV/Å, and found its force constants by perturbation theory, at 420 eV and Γ. They were interpolated to 4×4×4 wavevectors. The long-ranged forces of the Born charges are left out in this cell, where the filled and empty levels at that k-point, which may be a defect's, lie within 0.5 eV, and the levels there are smeared by 0.05 eV. A mode's diffusivity sums its couplings to the others by the heat flux, and we gave that sum's delta function a Gaussian's standard deviation of 0.32 meV, which is four spacings of the lower half of the modes. The modes have Bose–Einstein statistics, and the structure is frozen at every temperature. Anharmonicity, the long free paths of sound waves, any electrons' heat and a film's interfaces are left out.", "known_error": "It usually reads low, and it failed its check on changes. For about 35 chalcogenide glasses and films at room temperature, it gave a median of about 0.75 of the measured value, and 0.6 to 1.15 for eight in ten. Most bulk selenides read about 0.7, as did Ge₂Sb₂Te₅, the best-measured film, while one laboratory's films and two Te-rich glasses mostly read high. It followed the changes among bulk Ge–Ga–Se glasses, but among like tellurides it did worse than assuming none. Other temperatures are unchecked, and many such glasses soften or crystallise below 600 K.", "at_300_k_w_per_m_k": 0.141, "along_x_y_and_z_at_300_k_w_per_m_k": [0.136, 0.135, 0.151], "by_temperature_w_per_m_k": {"100 K": 0.132, "150 K": 0.138, "200 K": 0.139, "250 K": 0.14, "300 K": 0.141, "400 K": 0.141, "500 K": 0.142, "600 K": 0.142}}, "run_times": ["r²SCAN+rVV10 relaxation, perturbation theory and Allen–Feldman sums in our DFT code (101 atoms): 4,007 s on 16 vCPUs (AMD EPYC)."]}